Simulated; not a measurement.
{"formula": "SrGa2O4", "space_group": "P2_1/c", "property": "effective masses", "method": {"name": "r²SCAN without spin–orbit coupling or phonons, as the bare bands' conductivity masses, averaged over each edge's carriers at 300 K", "program": "The DFT code and BoltzTraP2 26.3.1", "known_error": "We have no test on bands as narrow as its holes', whose masses depend strongly on the functional, and whose real carriers often hop as small polarons, while in our tests the electrons' masses of 12 semiconductors were 8% off HSE06's."}, "notes": ["A carrier's mass is the harmonic mean over directions.", "The distance to the next band is the least at one k-point, among the states within 0.1 eV of the edge.", "A density-of-states mass gives the effective density of states at 300 K, and can lie under the conductivity mass where a band isn't parabolic.", "The remaining notes are on the crystal's structure and ground state.", "The gap in r²SCAN is typically 20 to 30% too narrow, by our tests."], "caution": "Some of these results are doubtful; see the notes after them.", "structure": {"cell": {"a": 8.387, "b": 8.99, "c": 10.687, "beta": 93.98}, "sites": [["Sr", "4e", 0.0041, 0.2119, 0.3692], ["Sr", "4e", 0.4639, 0.7374, 0.151], ["Ga", "4e", 0.1777, 0.0559, 0.1402], ["Ga", "4e", 0.2201, 0.5645, 0.3697], ["Ga", "4e", 0.2945, 0.1078, 0.6206], ["Ga", "4e", 0.3043, 0.5948, 0.8901], ["O", "4e", 0.0212, 0.0114, 0.8203], ["O", "4e", 0.1524, 0.2439, 0.076], ["O", "4e", 0.2173, 0.5647, 0.0419], ["O", "4e", 0.2261, 0.7495, 0.2926], ["O", "4e", 0.2594, 0.5859, 0.5395], ["O", "4e", 0.2829, 0.0792, 0.2983], ["O", "4e", 0.3516, 0.0585, 0.7859], ["O", "4e", 0.4903, 0.161, 0.5669]], "relaxed_in": "r²SCAN", "starting_structure": "a calculated one from the Materials Project"}, "values": {"electron_mass_mₑ": 0.38, "electron_masses_by_direction_mₑ": {"at 3° from the normal to the bc plane": 0.41, "across that direction": 0.37}, "electron_density_of_states_mass_mₑ": 0.38, "effective_density_of_conduction_states_at_300_K_per_cm3": 5.8e+18, "conduction_bottom_at": "Γ", "distance_to_the_next_conduction_band_eV": 1.65, "hole_mass_mₑ": 20, "hole_masses_by_direction_mₑ": {"at 10° from the normal to the bc plane": 16, "along b": 19, "at 10° from c": 32}, "hole_density_of_states_mass_mₑ": 11, "effective_density_of_valence_states_at_300_K_per_cm3": 9.1e+20, "valence_top_at": "Γ", "distance_to_the_next_valence_band_eV": 0.0}, "ground_state": {"method": "r²SCAN", "program": "dft", "energy_above_hull_meV_per_atom": 0, "magnetic_order": "none"}, "notes_on_the_results": {"notes": ["A check of the slopes at some points suggests that the interpolation makes the holes about 9% too heavy."]}, "run_times": {"this_property": ["r²SCAN single point with band energies, 6 runs (56 atoms, 12 k-points): from 20 s (bands at 26 k-points) to 6.1 min (bands at 320 k-points) on 16 vCPUs (AMD EPYC), summing to 12 min.", "BoltzTraP2, band interpolation and Boltzmann transport (56 atoms, 22 bands, 333 irreducible k-points): 20 s on 4 vCPUs (AMD EPYC).", "Together these used 3.2 vCPU-hours."]}}